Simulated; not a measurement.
{"guest": "S", "face": "Mo₃Si(110)", "about": "S on the face and between the atoms under it. That bears on whether it gathers at the face of a growing film of Mo3Si, or is buried in it. The face was cut from the crystal with a = 4.89 Å, with Si outermost.", "coverage": "1 S atom in the cell, or 1.5 on each nm²", "method": "Plane-wave PAW DFT in VASP 6.6.1, with its usual datasets at 450 eV. rev-vdW-DF2 made the structures, from the proposals of the learned potential PET-MAD. RPBE, BEEF-vdW and r²SCAN+rVV10 are single points on those, with all lengths scaled to each one's own lattice. The face is an ideal one, in a small cell with no other defect, and energies are electronic unless they say otherwise. The slab is Mo36Si16, 10.1 Å thick with its lowest 16 atoms held, in a cell of 0.68 nm² by 23.9 Å. Its k-mesh is 3×3 for structures and 4×4 shifted for energies, which are extrapolated from a Gaussian smearing of 0.2 eV, and have a dipole correction. The slab's runs have no spin, and each state was tested for a magnet from one start in rev-vdW-DF2. Against rev-vdW-DF2's, lengths are +0.8% in RPBE, +0.4% in BEEF-vdW, -0.2% in r²SCAN+rVV10. A depth is measured from the surface that a ball of radius 4 Å traces as it rolls over the film's nuclei. An atom is on the face where that is negative, shallow down to 2.15 Å, and deep from there to 4.3 Å.", "search": "PET-MAD relaxed 189 starts of the atom, on the face and under it, and found 7 minima that leave the other atoms on their sites. DFT relaxed the lowest few of each zone, and also started in up to three shallow holes where PET-MAD has no minimum. A zone's state is the lowest that ended there. Any structure in which whole planes of the film had slid was set aside, even if lower, since these values are for the unfaulted film. PET-MAD then tried 0 bands between near minima, and 0 pushes of the atom. A top is the highest saddle that DFT converged on the lowest route that was found between two states, and was followed down on both sides. A route may begin at any site on the face whose depth is less than −0.8 Å, since moves along the face are taken to be easier. A lower state or route may exist, and a hop this near the face needn't have the bulk's barrier. Last, as a test, each buried state with a film atom over 0.6 Å off its clean site was shaken at random, by about 0.08 Å an atom, and relaxed again. One such shake can miss an unstable state.", "known_errors": ["Our check against measurements, mostly quoted ones, had only lone atoms in pure metals, with no halogen and only two on a lattice site. It added the interstitials' zero-point energies. For the deepest H's energy against the enthalpy of solution in the bulk, in 14 cases (H), rev-vdW-DF2 was off by a mean 0.11 eV (24% of their mean size), and by 21% in the changes between them, which met our mark. The first figure is 42% in RPBE, 52% in BEEF-vdW and 23% in r²SCAN+rVV10. For the face's state against the deepest, beside the enthalpy of segregation, in 15 cases (C, S, Si and H), rev-vdW-DF2 was off by a mean 0.29 eV (23% of their mean size), and by 56% in the changes between them, which missed our mark. The first figure is 25% in RPBE, 25% in BEEF-vdW and 30% in r²SCAN+rVV10. Those on a lattice site were off by 0.70 eV (50%) and 0.75 eV (79%), against measurements that we had marked beforehand as weak.", "For the barriers against measured ones, most of which are of diffusion in the bulk and were set beside the inner hop's, in 15 cases (C, H, N and O), rev-vdW-DF2 was off by a mean 0.24 eV (18% of their mean size), and by 34% in the changes between them, which missed our mark. The first figure is 17% in RPBE, 19% in BEEF-vdW and 19% in r²SCAN+rVV10.", "In random samples, the differences between a case's states and tops moved by a mean 0.01 eV (1% of their mean size) and at most 0.10 eV, in 174 cases, with two more k-points each way in rev-vdW-DF2. Lone atoms' formation energies then moved by a mean 0.01 eV (1% of their mean size) and at most 0.14 eV, in 171 cases. The Bader charges' grid wasn't tested.", "Our DFT code, a second code with its own datasets, differed on the energies between states and tops by a mean 0.02 eV (1% of their mean size) and at most 0.14 eV, in 122 cases, and in r²SCAN+rVV10 by a mean 0.02 eV (1% of their mean size) and at most 0.15 eV, in 122 cases. It didn't repeat the formation energies.", "On lattice sites, a larger slab moved those differences in rev-vdW-DF2 by a mean 0.11 eV (13% of their mean size) and at most 0.53 eV, in 18 cases, and the formation energies by a mean 0.09 eV (5% of their mean size) and at most 0.59 eV, in 20 cases.", "Between the atoms, a larger slab moved those differences in rev-vdW-DF2 by a mean 0.08 eV (4% of their mean size) and at most 0.37 eV, in 9 cases, and the formation energies by a mean 0.05 eV (4% of their mean size) and at most 0.20 eV, in 9 cases.", "With three times the starts, on the same potential, 1 of 119 states and 1 of 15 tops were new or over 0.05 eV lower."], "states": {"on the face": {"formation_energy_eV": {"from": "H2S less H2, in the gas", "rev-vdW-DF2": -1.86, "RPBE": -1.38, "BEEF-vdW": -1.69, "r²SCAN+rVV10": -1.78, "range": "0.48 eV, 29% of their mean size", "signs": "agree"}, "in_rev-vdW-DF2": {"depth_Å": -1.99, "height_over_the_clean_face's_outermost_atoms_Å": 1.4, "nearest_neighbours_Å": {"Si": [2.16], "Mo": [2.5, 2.54]}, "bader_charge_e": -0.95, "largest_move_of_a_film_atom_Å": 0.2, "strain_energy_of_the_film_without_its_guests_on_the_structures_mesh_eV": 0.19, "wavenumbers_cm-1": "185 206 349", "it_and_its_neighbours_Å": "S 0.00 0.00 1.40; Si 0.47 -1.58 0.00; Mo 1.24 0.97 -0.53; Mo -1.69 0.15 -0.49"}}, "shallow": {"formation_energy_eV": {"from": "H2S less H2, in the gas", "rev-vdW-DF2": 2.59, "RPBE": 3.14, "BEEF-vdW": 2.83, "r²SCAN+rVV10": 3.0, "range": "0.55 eV, 19% of their mean size", "signs": "agree"}, "energy_over_that_on_the_face_eV": {"rev-vdW-DF2": 4.44, "RPBE": 4.52, "BEEF-vdW": 4.52, "r²SCAN+rVV10": 4.78, "range": "0.34 eV, 7% of their mean size", "signs": "agree"}, "in_rev-vdW-DF2": {"depth_Å": 0.91, "height_over_the_clean_face's_outermost_atoms_Å": -1.14, "nearest_neighbours_Å": {"Mo": [2.2, 2.38, 2.41, 2.49, 2.61], "Si": [2.39, 2.61]}, "bader_charge_e": -1.05, "largest_move_of_a_film_atom_Å": 1.46, "strain_energy_of_the_film_without_its_guests_on_the_structures_mesh_eV": 3.93, "wavenumbers_cm-1": "165 287 462", "it_and_its_neighbours_Å": "S 0.00 0.00 -1.14; Mo -1.04 0.46 0.75; Mo 2.30 -0.35 -1.61; Si 0.11 -0.42 -3.49; Mo -1.90 1.06 -2.16; Mo 0.79 -2.32 -1.57; Si 1.31 1.81 0.22; Mo 0.74 2.20 -2.34"}}, "deep": {"formation_energy_eV": {"from": "H2S less H2, in the gas", "rev-vdW-DF2": 4.21, "RPBE": 4.72, "BEEF-vdW": 4.45, "r²SCAN+rVV10": 4.67, "range": "0.51 eV, 11% of their mean size", "signs": "agree"}, "energy_over_that_on_the_face_eV": {"rev-vdW-DF2": 6.06, "RPBE": 6.1, "BEEF-vdW": 6.14, "r²SCAN+rVV10": 6.45, "range": "0.39 eV, 6% of their mean size", "signs": "agree"}, "in_rev-vdW-DF2": {"depth_Å": 3.36, "height_over_the_clean_face's_outermost_atoms_Å": -3.96, "nearest_neighbours_Å": {"Si": [2.02], "Mo": [2.25, 2.31, 2.34, 2.53]}, "bader_charge_e": -1.36, "largest_move_of_a_film_atom_Å": 1.12, "strain_energy_of_the_film_without_its_guests_on_the_structures_mesh_eV": 4.04, "wavenumbers_cm-1": "285 331 521", "it_and_its_neighbours_Å": "S 0.00 0.00 -3.96; Si -0.28 -1.10 -2.29; Mo -0.97 1.68 -5.10; Mo 0.70 -1.12 -5.86; Mo 2.10 1.00 -4.10; Mo -2.25 -0.54 -4.97"}}}, "barriers": {"rates": "By transition-state theory for one atom, at kT/h over the highest in free energy of the top and the two states, with no tunnelling or count of equivalent paths. Only that atom vibrates, harmonically and as in rev-vdW-DF2, with modes under 50 cm⁻¹ raised to that. At a top it has the two modes across its own motion.", "°C": [200, 300, 400], "from the face to the shallow state": "rev-vdW-DF2's band along the straight way found no saddle, so any is too slight for it to resolve. The barrier is then about the rise from the lower state to the higher, and the way back is nearly free.", "from the shallow state to the deep state": {"route": "PET-MAD had no route, so DFT searched from the straight line between the two states.", "inward": {"barrier_eV": {"rev-vdW-DF2": 2.55, "RPBE": 2.51, "BEEF-vdW": 2.55, "r²SCAN+rVV10": 2.67, "range": "0.16 eV, 6% of their mean size"}, "rev-vdW-DF2_zero_point_change_to_the_top_eV": 0.0, "rev-vdW-DF2_prefactor_at_300_°C_per_s": "3.2e+12", "log10_rate_constant_per_s": {"rev-vdW-DF2": [-14.6, -9.9, -6.6], "RPBE": [-14.2, -9.6, -6.3], "BEEF-vdW": [-14.6, -9.9, -6.6], "r²SCAN+rVV10": [-15.9, -11.0, -7.5], "range": [1.7, 1.4, 1.2]}}, "outward": {"barrier_eV": {"rev-vdW-DF2": 0.93, "RPBE": 0.93, "BEEF-vdW": 0.93, "r²SCAN+rVV10": 1.0, "range": "0.07 eV, 7% of their mean size"}, "rev-vdW-DF2_zero_point_change_to_the_top_eV": -0.01, "rev-vdW-DF2_prefactor_at_300_°C_per_s": "5.6e+12", "log10_rate_constant_per_s": {"rev-vdW-DF2": [3.0, 4.7, 5.9], "RPBE": [3.0, 4.7, 5.9], "BEEF-vdW": [3.0, 4.7, 5.9], "r²SCAN+rVV10": [2.3, 4.1, 5.4], "range": [0.7, 0.6, 0.5]}}, "top_in_rev-vdW-DF2": {"depth_Å": 2.45, "height_over_the_clean_face's_outermost_atoms_Å": -2.92, "nearest_neighbours_Å": {"Si": [2.0], "Mo": [2.19, 2.31, 2.39, 2.4]}, "bader_charge_e": -1.36, "largest_move_of_a_film_atom_Å": 0.72, "strain_energy_of_the_film_without_its_guests_on_the_structures_mesh_eV": 4.43, "wavenumbers_cm-1": "355 563", "it_and_its_neighbours_Å": "S 0.00 0.00 -2.92; Si -0.05 -1.95 -3.36; Mo 0.68 1.85 -1.98; Mo -2.18 0.36 -2.25; Mo 2.06 0.37 -4.07; Mo -0.83 0.79 -5.03"}, "minima_on_its_two_sides_in_rev-vdW-DF2": {"outer": {"is": "shallow", "depth_Å": 0.91, "eV_against_the_top_on_the_structures_mesh": -2.54}, "inner": {"is": "deep", "depth_Å": 3.36, "eV_against_the_top_on_the_structures_mesh": -0.91}}}}, "doubts": ["Some of these results are doubtful; see the notes after them."], "notes_on_the_results": {"doubts": ["The shallow state has one of the film's atoms 1.5 Å off its site, so its energy includes that rearrangement.", "The shallow state isn't the lowest that was found. A structure with one of the film's atoms moved by over 1.5 Å lies 0.83 eV lower, in rev-vdW-DF2 on the structures' mesh, and such structures weren't sought for themselves.", "The deep state isn't the lowest that was found. A structure with one of the film's atoms moved by over 1.5 Å lies 1.36 eV lower, in rev-vdW-DF2 on the structures' mesh, and such structures weren't sought for themselves."]}, "run_times": ["rev-vdW-DF2 single points on a crystal at several volumes in VASP (8 atoms): 710 s on 16 vCPUs (AMD EPYC).", "RPBE single points on a crystal at several volumes in VASP (8 atoms): 120 s on 16 vCPUs (AMD EPYC).", "BEEF-vdW single points on a crystal at several volumes in VASP (8 atoms): 517 s on 16 vCPUs (Intel Xeon).", "r²SCAN+rVV10 single points on a crystal at several volumes in VASP (8 atoms): 455 s on 16 vCPUs (AMD EPYC).", "a search with the learned potential PET-MAD, 4 runs (52 to 53 atoms): 41 to 246 s each on 16 vCPUs (AMD EPYC, Intel Xeon).", "rev-vdW-DF2 relaxation of a slab in VASP, with the learned potential PET-MAD choosing the steps, 13 runs (52 to 53 atoms): 568 to 4,153 s each on 16 vCPUs (AMD EPYC, Intel Xeon).", "rev-vdW-DF2 single point on a slab in VASP, with Bader's charges by critic2, 5 runs (52 to 53 atoms): 675 to 820 s each on 16 vCPUs (AMD EPYC, Intel Xeon).", "RPBE, BEEF-vdW and r²SCAN+rVV10 single points on a slab in VASP, 5 runs (52 to 53 atoms): 1,992 to 3,329 s each on 16 vCPUs (AMD EPYC, Intel Xeon).", "rev-vdW-DF2 test for spin in VASP (52 atoms): 1,137 s on 16 vCPUs (AMD EPYC).", "rev-vdW-DF2 test for spin, force constants of a guest, and single point without it in VASP, 4 runs (53 atoms): 2,214 to 7,110 s each on 16 vCPUs (AMD EPYC, Intel Xeon).", "rev-vdW-DF2 band between two minima in VASP, with the learned potential PET-MAD choosing the steps, 2 runs (53 atoms): 6,548 to 6,832 s each on 32 vCPUs (AMD EPYC, Intel Xeon).", "rev-vdW-DF2 relaxation of a molecule, and its single points in four functionals, in VASP, 2 runs (2 to 3 atoms): 132 to 206 s each on 16 vCPUs (AMD EPYC)."]}